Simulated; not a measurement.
{"formula": "ThSn2F8", "space_group": "C2/m", "property": "effective masses", "method": {"name": "r²SCAN+rVV10 without spin–orbit coupling or phonons, as the bare bands' conductivity masses, averaged over each edge's carriers at 300 K", "program": "The DFT code and BoltzTraP2 26.3.1"}, "notes": ["A carrier's mass is the harmonic mean over directions.", "The distance to the next band is the least at one k-point, among the states within 0.1 eV of the edge.", "In reality an actinide's 5f bands are much changed by spin–orbit coupling and by correlation, which are left out, so the figures for any edge that is made of them are only a rough guide.", "Coordinates of k are in the reciprocal axes of the conventional cell.", "The remaining notes are on the crystal's structure and ground state.", "The gap of a halide in r²SCAN+rVV10 is typically 25 to 35% too narrow, by our tests."], "caution": "Some of these results are doubtful; see the notes after them.", "structure": {"cell": {"a": 14.84, "b": 4.057, "c": 5.8, "beta": 112.62}, "sites": [["Th", "2a", 0, 0, 0], ["Sn", "4i", 0.3139, 0, 0.3333], ["F", "4i", 0.0986, 0, 0.4196], ["F", "4i", 0.152, 0, 0.9868], ["F", "4i", 0.2853, 0, 0.6715], ["F", "4i", 0.4864, 0, 0.1986]], "relaxed_in": "r²SCAN+rVV10", "starting_structure": "a calculated one from the Alexandria database"}, "values": {"electron_mass_mₑ": 1.0, "electron_masses_by_direction_mₑ": {"at 24° from the normal to the ab plane": 0.89, "along b": 0.96, "at 7° from [10−1]": 1.3}, "electron_mass_within_layers_mₑ": 0.94, "electron_density_of_states_mass_mₑ": 1.6, "effective_density_of_conduction_states_at_300_K_per_cm3": 4.8e+19, "conduction_bottom_at": "near k = (1.39, 0, −0.4)", "distance_to_the_next_conduction_band_eV": 0.33, "hole_mass_mₑ": 4.5, "hole_masses_by_direction_mₑ": {"normal to the bc plane": 3.8, "along b": 4.0, "along c": 6.4}, "hole_mass_within_layers_mₑ": 4.0, "hole_density_of_states_mass_mₑ": 6.8, "effective_density_of_valence_states_at_300_K_per_cm3": 4.4e+20, "valence_top_at": "near k = (1, 0.44, −0.5)", "distance_to_the_next_valence_band_eV": 0.01}, "ground_state": {"method": "r²SCAN+rVV10", "program": "dft", "energy_above_hull_meV_per_atom": 43, "magnetic_order": "none"}, "notes_on_the_results": {"on_the_method": {"known_error": "We have no test on bands as narrow as its holes', whose masses depend strongly on the functional, and whose real carriers often hop as small polarons."}}, "run_times": {"this_property": ["r²SCAN+rVV10 single point with band energies, 5 runs (11 atoms, 60 k-points): from 8 s to 13 s (both of those: bands at 320 k-points) on 16 vCPUs (Intel Xeon), summing to 53 s.", "r²SCAN+rVV10 single point with band energies (11 atoms, 60 k-points, bands at 1 k-point): 9 s on 4 vCPUs (Intel Xeon).", "BoltzTraP2, band interpolation and Boltzmann transport (11 atoms, 4 bands, 593 irreducible k-points): 10 s on 4 vCPUs (AMD EPYC).", "Together these used 15 vCPU-minutes."]}}